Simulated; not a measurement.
{"formula": "ZrMo2", "space_group": "Fd-3m", "property": "relaxed structure and ground state", "method": {"name": "LAK", "program": "VASP 6.6.1", "in_general": "The crystal is relaxed with density functional theory in VASP, a plane-wave PAW code, using LAK, a meta-GGA functional, with spin. DFT starts from a learned potential's guess (PET-MAD or PET-OMat) where that lies near the starting structure, and from the starting structure too where the guess goes far. A few collinear magnetic orders are tried wherever a moment survives, and the relaxation keeps the starting symmetry unless such an order lowers it. All this is at 0 K, for perfectly ordered crystals, without zero-point energy, spin–orbit coupling, a Hubbard U or long-range dispersion forces. VASP gives the energies, forces and stresses, and our own optimiser moves the atoms and the cell, with the stress corrected for the finite cutoff."}, "values": {"volume_Å3_per_atom": 18.99, "density_g_per_cm3": 8.25, "formation_energy_eV_per_atom": -0.123, "band_gap_eV": 0.0, "magnetic_order": "none"}, "structure": {"origin_choice": 2, "cell": {"a": 7.695}, "sites": [["Zr", "8a", 0.125, 0.125, 0.125], ["Mo", "16d", 0.5, 0.5, 0.5]], "relaxed_in": "LAK", "starting_structure": "a measured one from the Crystallography Open Database", "before_relaxation": {"space_group": "Fd-3m", "origin_choice": 2, "cell": {"a": 7.587}, "sites": [["Zr", "8a", 0.125, 0.125, 0.125], ["Mo", "16d", 0.5, 0.5, 0.5]]}}, "measured": ["Measured at an unlisted temperature: a = 7.587 Å (Rapp, Journal of the Less-Common Metals 21, 27, 1970; COD 1522745). The relaxed volume is 4.3% larger."], "notes_on_the_results": {"notes": ["Relaxed ZrMo₂: space group Fd-3m, 6 atoms in the primitive cell, 18.99 Å³ per atom, 8.25 g/cm³", "Neighbours: Zr has 12 Mo at 3.19 Å and 4 Zr at 3.33 Å. Mo has 6 Mo at 2.72 Å and 6 Zr at 3.19 Å [icosahedron].", "Formation energy: −0.123 eV per atom, from hcp Zr (space group P6_3/mmc) and bcc Mo (space group Im-3m).", "Magnetism: no moments. No lower state came from starting with parallel spins.", "Band gap (LAK): none, so it is a metal. The density of states at the Fermi level, averaged over about 0.1 eV, is 0.49 per eV per atom."]}, "run_times": {"this_calculation": ["VASP, LAK single point, 4 runs (6 atoms): from 48 s (6×6×6 k-mesh, light settings) to 93 s (6×6×6 k-mesh, spin-polarised, light settings) on 4 vCPUs (AMD EPYC), summing to 4.7 min.", "The learned potential PET-OMat, finite-difference Hessian to precondition DFT's relaxation (6 atoms): 7 s on 4 vCPUs (AMD EPYC).", "VASP, LAK relaxation (6 atoms, 6×6×6 k-mesh, 3 steps): 2.5 min on 4 vCPUs (AMD EPYC).", "VASP, LAK single point with band energies (6 atoms, 7×7×7 k-mesh, bands at 45 k-points): 2.4 min on 4 vCPUs (AMD EPYC).", "Together these used 39 vCPU-minutes."]}}